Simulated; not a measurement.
{"reaction": "ZrF4(OH2) → ZrF4 + H2O", "what": "Loss of OH2 from aquatetrafluorozirconium as a neutral molecule, in the gas", "ligands": {"OH2": "aqua"}, "about": "Each species is calculated as one uncharged molecule in vacuum, in its lowest form found, whatever its form in a real solid, liquid or vapour. Molecules are chosen to fill series, and some have never been made.", "series": ["Loss of OH2 from MF4(OH2) as a neutral molecule, in the gas", "Loss of L from ZrF4L as a neutral molecule, in the gas", "Loss of OH2 from Zr(OH2)Z4 as a neutral molecule, in the gas"], "method": {"program": "The DFT code, in Gaussian basis sets, with all electrons and scalar relativity (X2C).", "structures": "Shapes, conformers and spins were searched with the learned potential OrbMol-v2. The lowest few of each spin were then relaxed in PBE0-D3(BJ), which also gave the harmonic vibrations. That used x2c-TZVPPall on C and H, and the energies' basis on other atoms.", "energies": "Single points on those structures, each with a search for lower electronic states, in x2c-TZVPPall (quadruple zeta from K on) with added diffuse functions, and with no counterpoise correction. Open shells are unrestricted, and so is a singlet where that lowers it. Each species has the spin that is lowest in ωB97M-V, which is the main method. ωB97M(2) is a double hybrid.", "CCSD(T)": "On restricted Hartree–Fock orbitals, in x2c-TZVPPall, plus MP2's change on going to x2c-QZVPPall with added diffuse functions. Hf to Hg instead have cc-pwCVTZ-PP and cc-pwCVQZ-PP, with core potentials. The valence is correlated, with any shells just under it, and the rest is frozen. It isn't extrapolated to a complete basis.", "thermal_terms": "An ideal gas at 1 bar, of rigid rotors with PBE0-D3(BJ)'s unscaled harmonic vibrations. The entropy of modes under about 100 cm⁻¹ is damped by Grimme's formula. Only one conformer counts, so entropies and free energies of floppy molecules are rough. All the methods share these terms, and the spin–orbit shift.", "charges_and_bond_orders": "Intrinsic charges and spin populations come from the DFT code's own form of intrinsic atomic orbitals, and bond orders are Wiberg–Mayer indices in similar orbitals.", "spin_orbit_coupling": "Its shift is that of self-consistent two-component PBE0, in a triple-zeta basis with spin–orbit core potentials on heavy atoms. A light degenerate radical has its first-order lowering instead, and a free F, Cl or Br atom has its hydride's shift plus that lowering (an atom's from the DFT code's built-in PBE atom)."}, "check_against_measurements": "This reaction counts as unchecked, as the check had too few cases like it. On 25 measured binding enthalpies of neutral ligands (mostly CO on transition metals, and amines and ethers on group 13), ωB97M-V is off by a mean of 13 kJ/mol (12%), and misses the marks that were set beforehand.", "check_of_the_search": "Of 139 random reactions that were searched again, with 2.5 times the effort and other random starts, 0 of 263 species and 2 of 32 saddles came out over 4 kJ/mol lower. The largest fall in a barrier was 41 kJ/mol (13%). The reaction enthalpies moved by a mean of 0.1 kJ/mol (0.04%). That leaves out 1 whose repeat hadn't ended.", "products_less_reactants": {"enthalpy_at_298_K_kJ_per_mol": {"ωB97M-V": 69.4, "PBE0-D3(BJ)": 63.5, "r²SCAN-D4": 68.6, "ωB97M(2)": 68.5, "CCSD(T)": 69.8}, "agreement": "The 5 values agree on its sign. They span 6 kJ/mol, or 9% of ωB97M-V's.", "its_parts_kJ_per_mol": {"ωB97M-V electronic energy": 76.1, "spin–orbit shift": 0.0, "PBE0-D3(BJ) zero-point energy": -8.9, "heating to 298 K": 2.2}, "PBE0-D3(BJ)_entropy_at_298_K_J_per_mol_K": 116, "ωB97M-V_Gibbs_energy_at_1_bar_kJ_per_mol": {"298 K": 35, "500 K": 11, "700 K": -13}, "D3(BJ)_dispersion's_part_of_PBE0's_value_kJ_per_mol": 4.9}, "the_broken_bond_in_PBE0-D3(BJ)": {"ligand": "OH2", "distances_Å": {"Zr–O": 2.394}, "bond_order": 0.24, "relaxed_force_constant_N_per_m": 62, "ligand's_intrinsic_charge_e": 0.12, "ligand's_Bader_charge_e": 0.05, "electronic_energy_to_part_the_unrelaxed_fragments_kJ_per_mol": 88, "their_relaxation_afterwards_kJ_per_mol": {"the rest": -17, "the ligand": -1}}, "ceilings_on_the_rate": {"method": "A rough ceiling, as no path was searched: the equilibrium constant, times the rate at which the two products would rejoin if every collision of hard spheres 5 Å across did so, and at most kT/h. A barrier to rejoining, a change of spin or the need to line up makes the real rate lower, perhaps by powers of ten. It's the forward rate alone, in the high-pressure limit, so a small molecule at a reactor's pressure can be far slower, and a surface far faster. The rates aren't checked against measurements, and an error of 10 kJ/mol changes one 8-fold at 300 °C. The methods share their entropies, whose error can be tenfold too, and isn't in the spread.", "200 °C": {"log10_of_the_rate_per_s": {"ωB97M-V": 8.5, "PBE0-D3(BJ)": 9.1, "r²SCAN-D4": 8.6, "ωB97M(2)": 8.6, "CCSD(T)": 8.4}, "spread_across_methods_in_powers_of_ten": 0.7, "in_ωB97M-V": {"set_by": "the products' parting", "ΔH_kJ_per_mol": 67, "log10_of_the_prefactor_of_exp(−ΔH/RT)_per_s": 15.9}}, "300 °C": {"log10_of_the_rate_per_s": {"ωB97M-V": 9.8, "PBE0-D3(BJ)": 10.3, "r²SCAN-D4": 9.8, "ωB97M(2)": 9.8, "CCSD(T)": 9.7}, "spread_across_methods_in_powers_of_ten": 0.6, "in_ωB97M-V": {"set_by": "the products' parting", "ΔH_kJ_per_mol": 66, "log10_of_the_prefactor_of_exp(−ΔH/RT)_per_s": 15.8}}, "400 °C": {"log10_of_the_rate_per_s": {"ωB97M-V": 10.6, "PBE0-D3(BJ)": 11.1, "r²SCAN-D4": 10.7, "ωB97M(2)": 10.7, "CCSD(T)": 10.6}, "spread_across_methods_in_powers_of_ten": 0.5, "in_ωB97M-V": {"set_by": "the products' parting", "ΔH_kJ_per_mol": 64, "log10_of_the_prefactor_of_exp(−ΔH/RT)_per_s": 15.6}}}, "species": [{"species": "ZrF4(OH2)", "name": "aquatetrafluorozirconium", "formula": "H2F4OZr", "spin": "singlet", "starts_relaxed": {"by the learned potential": 40, "by DFT, until clearly higher": 4}, "in_PBE0-D3(BJ)": {"bonds_to_the_centre": [{"ligand": "F", "count": 2, "distances_Å": {"Zr–F": 1.898}, "bond_order": 0.84, "relaxed_force_constant_N_per_m": 396, "ligand's_intrinsic_charge_e": -0.49}, {"ligand": "F", "count": 2, "distances_Å": {"Zr–F": 1.918}, "bond_order": 0.77, "relaxed_force_constant_N_per_m": 334, "ligand's_intrinsic_charge_e": -0.53}, {"ligand": "OH2", "count": 1, "distances_Å": {"Zr–O": 2.394}, "bond_order": 0.24, "relaxed_force_constant_N_per_m": 62, "ligand's_intrinsic_charge_e": 0.12}], "angles_degrees": {"F–Zr–F": [100, 103, 115, 120], "F–Zr–O": [76, 85, 172]}, "centre's_charge_e": {"intrinsic": 1.94, "Bader": 2.8}, "dipole_moment_D": 4.56, "highest_filled_level_eV": -11.03, "orbital_gap_eV": 9.98, "zero_point_energy_kJ_per_mol": 86.8, "entropy_at_298_K_J_per_mol_K": 394, "strongest_harmonic_infrared_bands_[cm⁻¹,km/mol]": [[380, 220], [654, 248], [665, 369], [1627, 106], [3937, 142]], "atoms_Å": "Zr 0.000 0.000 0.000; F -1.480 0.151 -1.179; F 0.867 -1.546 -0.734; F 0.927 1.634 -0.271; F -0.913 -0.137 1.681; O 1.735 -0.498 1.572; H 1.421 -0.615 2.472; H 2.260 -1.270 1.344"}}, {"species": "ZrF4", "name": "zirconium tetrafluoride", "formula": "F4Zr", "spin": "singlet", "starts_relaxed": {"by the learned potential": 16, "by DFT, until clearly higher": 3}, "in_PBE0-D3(BJ)": {"bonds_to_the_centre": [{"ligand": "F", "count": 4, "distances_Å": {"Zr–F": 1.891}, "bond_order": 0.84, "relaxed_force_constant_N_per_m": 410, "ligand's_intrinsic_charge_e": -0.49}], "angles_degrees": {"F–Zr–F": [109, 110]}, "centre's_charge_e": {"intrinsic": 1.98, "Bader": 2.78}, "dipole_moment_D": 0.0, "highest_filled_level_eV": -12.21, "orbital_gap_eV": 11.0, "zero_point_energy_kJ_per_mol": 21.3, "entropy_at_298_K_J_per_mol_K": 322, "strongest_harmonic_infrared_bands_[cm⁻¹,km/mol]": [[173, 78], [680, 639]], "atoms_Å": "Zr 0.000 0.000 0.000; F -0.240 1.356 -1.296; F 0.973 0.693 1.466; F 0.957 -1.440 -0.766; F -1.689 -0.608 0.596"}}, {"species": "H2O", "name": "water", "formula": "H2O", "smiles": "O", "spin": "singlet"}], "run_times": ["search over shapes, conformers and spins, with the learned potential OrbMol-v2, 3 runs (3 to 8 atoms): 13 to 64 s each on 4 vCPUs (AMD EPYC).", "PBE0-D3(BJ) relaxations and vibrations, in the DFT code, 3 runs (3 to 8 atoms): 7 to 503 s each on 4 vCPUs (AMD EPYC).", "single points in four functionals, with PBE0's charges and bond orders, in the DFT code, 3 runs (3 to 8 atoms): 13 to 91 s each on 4 vCPUs (AMD EPYC).", "PBE0 single points without and with spin–orbit coupling, in the DFT code, 3 runs (3 to 8 atoms): 3 to 10 s each on 4 vCPUs (AMD EPYC, Intel Xeon).", "CCSD(T) in a triple-zeta basis, and MP2 in a quadruple-zeta one, in the DFT code (8 atoms): 53 s on 16 vCPUs (AMD EPYC).", "CCSD(T) in a triple-zeta basis, and MP2 in a quadruple-zeta one, in the DFT code (5 atoms): 29 s on 8 vCPUs (AMD EPYC).", "CCSD(T) in a triple-zeta basis, and MP2 in a quadruple-zeta one, in the DFT code (3 atoms): 3 s on 4 vCPUs (AMD EPYC).", "PBE0-D3(BJ) single points of the two unrelaxed fragments, in the DFT code (5 atoms): 11 s on 4 vCPUs (AMD EPYC)."]}